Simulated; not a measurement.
{"formula": "Pt3Bi2", "space_group": "Ibam", "property": "orbital make-up of the electronic states", "method": {"name": "r²SCAN, with Löwdin's projections of the states", "program": "our DFT code", "known_error": "In our tests on 61 crystals, our DFT code and VASP agreed within 0.05 eV on a centre and 1 point on a share nine times in ten, but another choice of orbitals often changes a share by 10 to 60% of itself, and typically moves a centre by 0.1 eV, or by 0.3 for an early metal's d and 0.7 for a metal's p."}, "notes": ["Our DFT code projects the states on free atoms' orbitals, made orthogonal by Löwdin's method, and our own script averages over energy, so counts and shares are approximate.", "A shell's centre is the mean energy of the middle 80% of its filled states, over all its element's atoms, and its marks are the means around their 10% and 90% points. Its count includes its share of the bonds, so a formally empty shell has one too.", "Energies are from the Fermi level, and states are counted down to −12 eV, or −17 for Bi 6s and Bi 6p. A shell may have gaps between its marks, so its centre is a mean and needn't be a level. Weight in a distant band can pull a mark far out, and the centre too.", "Densities of states are of both spins, and are converged to about 5%, except beside narrow peaks and in dips. Those at the Fermi level are averaged over about 0.1 eV, so beside a steep edge they take in its tail.", "The rest of the states lies in shells that aren't named, such as most elements' outer s, or in no orbital, as between the atoms. Most metals' empty p shells aren't projected on, so their neighbours' counts and shares take in part of that weight.", "These states are calculated without spin–orbit coupling, which would split Bi 6p and Pt 5d."], "structure": {"cell": {"a": 6.578, "b": 11.566, "c": 5.474}, "sites": [["Pt", "4a", 0, 0, 0.25], ["Pt", "8j", 0.1383, 0.4004, 0], ["Bi", "8j", 0.2414, 0.1583, 0]], "relaxed_in": "r²SCAN", "starting_structure": "a calculated one from the Alexandria database"}, "values": {"filled_shells": {"Pt 5d": {"electrons_per_atom": 9.1, "centre_eV": -3.11, "lower_mark_eV": -5.1, "upper_mark_eV": -1.3}, "Bi 6s": {"electrons_per_atom": 1.8, "centre_eV": -11.25, "lower_mark_eV": -12.7, "upper_mark_eV": -3.6}, "Bi 6p": {"electrons_per_atom": 3.0, "centre_eV": -4.15, "lower_mark_eV": -6.6, "upper_mark_eV": -0.9}}, "states_at_the_fermi_level_per_eV_per_atom": 0.33, "mean_states_per_eV_per_atom_in_ranges_from_the_fermi_level": {"−1.5 to 0 eV": 0.66, "−0.3 to 0 eV": 0.44, "0 to 0.3 eV": 0.34, "0 to 1.5 eV": 0.39}, "shares_at_the_fermi_level_percent": {"Pt 5d": 48, "Bi 6p": 36, "Bi 6s": 4, "the rest": 12}, "states_at_the_fermi_level_per_eV_per_atom_of_its_element": {"Pt 5d": 0.26, "Bi 6s": 0.034, "Bi 6p": 0.29}}, "ground_state": {"method": "r²SCAN", "program": "our DFT code", "energy_above_hull_meV_per_atom": 85, "magnetic_order": "none"}, "notes_on_the_results": {"notes": ["Within 1.5 eV of the Fermi level the density of states, per eV and atom and averaged over about 0.1 eV, is highest (1.11) at −1.40 eV. Within 1.5 eV of the Fermi level it is lowest (0.31) at +0.05 eV."]}, "run_times": {"this_property": ["Our DFT code, r²SCAN single point with density of states (10 atoms, 7×7×7 k-mesh, 13×13×13 k-mesh for the density of states): 24 s on 16 vCPUs (AMD EPYC)."]}}